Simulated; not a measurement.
{"formula": "Sr2ZnBiN", "space_group": "P2_1/m", "property": "electronic permittivity and Born charges", "method": {"name": "HSE06 perturbation theory, with the ions held, on the structure from r²SCAN+rVV10", "program": "dft", "known_error": "In our tests of HSE06 on 19 crystals without moments, the electronic permittivity was typically 2% from the measured one, and at worst 35% too low."}, "notes": ["The indices and the reflectance, at normal incidence, hold well below the gap and above the vibrations, and the polarisability is by Clausius and Mossotti's relation. A single permittivity is a mean over directions, and the single index and the reflectance follow from the mean electronic permittivity. The principal indices are listed lowest first, and the birefringence is their spread.", "Tensors have x along a and y in the plane of a and b, and a Born tensor is that of the atom at its site's listed position, with a row for each direction of the field. An element's sites are numbered in the structure's order.", "The structure's stability wasn't tested in HSE06.", "The values leave out spin–orbit coupling.", "The remaining notes are on the crystal's structure and ground state.", "Without spin–orbit coupling, the gap in r²SCAN+rVV10 of a compound of Pb, Bi or Po can be far wider than the real one, as it is in PbTe and Bi₂Te₃.", "With spin–orbit coupling a gap in r²SCAN+rVV10 is usually too narrow, so it needn't be nearer the real one than the gap without."], "caution": "Some of these results are doubtful; see the notes after them.", "structure": {"cell": {"a": 7.15, "b": 4.231, "c": 8.881, "beta": 108.7}, "sites": [["Sr", "2e", 0.1925, 0.25, 0.3654], ["Sr", "2e", 0.1936, 0.25, 0.969], ["Zn", "2e", 0.555, 0.25, 0.7622], ["Bi", "2e", 0.686, 0.25, 0.303], ["N", "2e", 0.834, 0.25, 0.8332]], "relaxed_in": "r²SCAN+rVV10", "starting_structure": "a guess, made by putting other elements into another crystal's structure, and relaxing or resizing it with learned potentials"}, "values": {"electronic_permittivity": 8.95, "refractive_index": 2.99, "principal_refractive_indices": [2.653, 2.831, 3.433], "birefringence": 0.78, "reflectance_below_the_gap": 0.249, "electronic_polarisability_Å3_per_formula_unit": 22.1, "electronic_permittivity_tensor": [[7.89, 0, 0.32], [0, 11.8, 0], [0.32, 0, 7.16]], "born_charges_e": [{"site": "Sr1", "mean": 2.37, "tensor": [[2.52, 0, -0.1], [0, 2.25, 0], [-0.12, 0, 2.33]]}, {"site": "Sr2", "mean": 2.48, "tensor": [[2.63, 0, 0.27], [0, 2.19, 0], [0.22, 0, 2.62]]}, {"site": "Zn", "mean": 1.49, "tensor": [[1.59, 0, 0.54], [0, 2.59, 0], [0.5, 0, 0.31]]}, {"site": "Bi", "mean": -2.63, "tensor": [[-2.35, 0, -0.08], [0, -3.44, 0], [-0.02, 0, -2.1]]}, {"site": "N", "mean": -3.71, "tensor": [[-4.38, 0, -0.63], [0, -3.59, 0], [-0.58, 0, -3.15]]}]}, "ground_state": {"method": "r²SCAN+rVV10", "program": "dft", "energy_above_hull_meV_per_atom": 0, "magnetic_order": "none"}, "notes_on_the_results": {"notes": ["Where the gap without exact exchange is narrow or closed, as it is here, HSE06's electronic permittivity can be far off."]}, "run_times": {"this_property": ["HSE06 single point (10 atoms, 36 k-points): 13 s on 16 vCPUs (AMD EPYC).", "HSE06 DFPT permittivity and Born charges with their ground state (10 atoms, 36 k-points, 1,760-point non-uniform k-mesh for the field's response in a reduced basis, 12-point k-mesh for the exact exchange in that response): 52 min on 32 vCPUs (Intel Xeon).", "Together these used 28 vCPU-hours."]}}